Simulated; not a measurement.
{"formula": "Sr7GeN6", "space_group": "Pbcn", "property": "surface energy and band edges", "of": {"face": "(1 1 2)", "termination": "2 Sr (out of Sr3N), with SrN (out of Sr3N) at 0.53 Å and Sr at 0.79 Å beneath it as cut"}, "method": {"name": "r²SCAN on a slab, with HSE06 for the band edges that are marked so", "program": "dft", "known_error": "In our tests on ten faces, ionisation energies were on average 0.4 eV off in HSE06 and 0.8 in r²SCAN, and up to 1.1 and 1.7 too low (MgO), and seven faces' affinities 0.3 and 0.4 eV off on average, and up to 0.9 and 1.2; the surface energy is untested."}, "notes": ["The band edges are the crystal's own, and leave out the face's states in the gap.", "The cut isn't flat, but goes round some atoms.", "The cut breaks 16.8 Sr–N (2.48 to 3.17 Å) bonds per nm², for the two new faces together.", "The slab is bare and stoichiometric. A learned potential (PET-OMat) chose its cut and starting positions, from which r²SCAN relaxed it, with its middle held. A reconstruction may have been missed.", "The remaining notes are on the crystal's structure and ground state.", "The gap in r²SCAN is typically 20 to 30% too narrow, by our tests."], "caution": "Some of these results are doubtful; see the notes after them.", "structure": {"cell": {"a": 11.555, "b": 6.565, "c": 13.832}, "sites": [["Sr", "4c", 0, 0.0624, 0.25], ["Sr", "8d", 0.0383, 0.2367, 0.5211], ["Sr", "8d", 0.205, 0.3914, 0.1228], ["Sr", "8d", 0.2253, 0.3555, 0.8741], ["Ge", "4c", 0, 0.5725, 0.25], ["N", "8d", 0.0448, 0.4043, 0.3559], ["N", "8d", 0.1264, 0.2572, 0.7091], ["N", "8d", 0.1661, 0.0945, 0.9975]], "relaxed_in": "r²SCAN", "starting_structure": "a measured one from the Crystallography Open Database", "slab": {"atoms": 280, "thickness_A": 22.0, "surface_cell": {"a": 13.29, "b": 19.07, "gamma": 70.1}}}, "values": {"surface_energy_J_per_m2": 0.86, "ionisation_energy_eV": 2.13, "electron_affinity_eV": 0.5, "ionisation_energy_hse06_eV": 2.3, "electron_affinity_hse06_eV": 0.15, "gap_at_face_eV": 0.28, "filled_surface_states_above_valence_top_eV": 0.18, "empty_surface_states_below_conduction_bottom_eV": 1.18, "tensile_surface_stress_averaged_over_directions_N_per_m": 1.2, "outer_atoms_move_out_from_slab_middle_A": {"Sr": {"least": -0.16, "greatest": 0.04}}}, "ground_state": {"method": "r²SCAN", "program": "dft", "energy_above_hull_meV_per_atom": 0, "magnetic_order": "none"}, "notes_on_the_results": {"notes": ["Relaxing moves Sr atoms by up to 1.5 Å, so the values are of a face that has rearranged, and may no longer end as it was cut."]}, "run_times": {"this_property": ["The learned potential PET-OMat, first guess at the structure, which DFT may not use (56 atoms): 8 s on 4 vCPUs (Intel Xeon).", "The learned potential PET-OMat, screening and relaxations of candidate slabs, 5 runs: from 2.7 min (at most 128 atoms, 1 face) to 11 min (at most 128 atoms, 9 faces) on 16 vCPUs (AMD EPYC), summing to 28 min.", "r²SCAN relaxation in a fixed cell (56 atoms, 6 k-points, cell with vacuum, 6 steps): 82 s on 4 vCPUs (AMD EPYC).", "r²SCAN relaxation in a fixed cell, 10 runs (cell with vacuum): from 48 s (112 atoms, 3 k-points, 7 steps) to 11 min (280 atoms, 4 k-points, 7 steps) on 16 vCPUs, summing to 39 min.", "r²SCAN relaxation in a fixed cell (168 atoms, 2 k-points, cell with vacuum, 11 steps): 11 s on one H100 GPU.", "r²SCAN single point, 4 runs (56 atoms): from 57 s (40 k-points) to 99 s (15 k-points, cell with vacuum) on 4 vCPUs, summing to 5.3 min.", "r²SCAN single point, 19 runs: from 19 s (56 atoms, 6 k-points, cell with vacuum) to 11 min (280 atoms, 6 k-points, cell with vacuum) on 16 vCPUs, summing to 54 min.", "r²SCAN single point, 2 runs: 7 s (168 atoms, 6 k-points, cell with vacuum) and 9 s (56 atoms, 225 k-points) on one H100 GPU.", "r²SCAN single point with band energies, 5 runs (cell with vacuum): from 4.1 min (112 atoms, 15 k-points, bands at 14 k-points) to 14 min (280 atoms, 6 k-points, bands at 10 k-points) on 16 vCPUs (AMD EPYC), summing to 37 min.", "r²SCAN single point with band energies (56 atoms, 8 k-points, bands at 1 k-point): 38 s on 4 vCPUs (AMD EPYC).", "HSE06 single point with band energies (56 atoms, 6 k-points, bands at 1 k-point): 34 s on 32 vCPUs (AMD EPYC).", "HSE06 single point, 4 runs (cell with vacuum): from 2.6 min (56 atoms, 6 k-points) to 13 min (168 atoms, 2 k-points) on 16 vCPUs (AMD EPYC), summing to 23 min.", "Together these used 49 vCPU-hours and 27 s of an H100.", "These runs were for 8 cuts of its faces together."]}}